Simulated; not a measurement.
{"material": "amorphous SiO₂/largely crystalline HfO₂ with an oxide layer of 75% Eu and 25% La", "family": "dipole layers between amorphous silica and largely crystalline hafnia", "design": {"dopant": "Eu", "codopant": "La", "share": 25}, "added_cations_1e14_per_cm2": {"Eu": 5.44, "La": 1.81}, "method": "Learned potentials made this structure. NEP89 quenched the two films, and PET-MAD relaxed them, and then, with every mass set to 25 u, melted the middle of the stack at 5000 K, held it at 3200 K for 4.5 ps, cooled it to 1400 K in 9 ps and then to 100 K, and relaxed it. r²SCAN in VASP at 420 eV (PAW, Γ point, dipole correction) then relaxed it for up to 12 steps, towards 0.12 eV/Å. Atoms tagged 0 stayed where the potentials put them, and those tagged 2 moved as one body. A threshold shift is the vacuum step of a blank, which is the same stack with a layer of HfO₂, less this stack's. The learned potential is poor for open 4f shells, so it melted Y in place of Eu, and only the DFT relaxation tells the two apart. There Eu is trivalent, with its 4f electrons held in the core, so their levels are left out of the gap. Our DFT code has no PAW file of Eu, Gd or Yb with 4f in the core, so VASP calculated these cells. The undoped ones are our DFT code's.", "check_against_measurements": "This method missed its check: for six elements, differences between mean shifts were 0.32 V off, where 0.25 was allowed and predicting no change gives 0.44. That supports a large change's direction, and not its size. The other quantities are unchecked. No measured shift was compared for Eu.", "limits": "There is no silicon channel, gate metal or fixed charge, and the layer was put at the interface by hand. The potentials have no explicit long-range electrostatics. PET-MAD's energies favour large dipoles more than r²SCAN's do, so it probably exaggerates differences between layers. The slab's free faces can set its gap. The melt's height is fixed by an assumed volume for each oxide, which the added thickness mostly repeats.", "note": "This is one small glass. Its step scatters from glass to glass by 0.6 to 1.2 V, depending on the layer, so only the mean of many is a prediction. A state's shares are of its weight inside VASP's PAW spheres, and another division would give other shares.", "zero_of_the_shifts": "The blank only adds HfO₂ to HfO₂, which should shift nothing, yet its vacuum step lies 0.26 ± 0.05 V from that of the stack with no layer, for an unknown cause. So the zero of these shifts is unsure by about that much, and those from the blank were mostly more negative than the measured ones.", "threshold_shift_of_all_cells_V": {"mean": -0.453, "standard_error": 0.068, "cells": 128, "mean_from_the_stack_with_no_layer": -0.188}, "r2SCAN": {"vacuum_step_hafnia_less_silica_eV": -2.281, "slab_gap_eV": 2.231, "highest_filled_state_shares": {"Si": 0.02, "O": 0.98, "Hf": 0.0, "Eu": 0.0, "La": 0.0}, "lowest_empty_state_shares": {"Si": 0.0, "O": 0.14, "Hf": 0.83, "Eu": 0.02, "La": 0.01}, "threshold_shift_V": 0.369, "largest_force_left_eV_per_angstrom": 0.143, "dopants": {"Eu": {"effective_coordination_number": 5.74, "oxygen_bond_angstrom": 2.318, "share_of_its_oxygens_on_Si": 0.59, "share_of_its_oxygens_on_Hf": 0.41}, "La": {"effective_coordination_number": 4.1, "oxygen_bond_angstrom": 2.356, "share_of_its_oxygens_on_Si": 0.89, "share_of_its_oxygens_on_Hf": 0.22}}, "Si_O_Si_bridges": 38, "oxygens_on_one_Si": 20, "O_O_bonds": 0}, "structure_from_the_learned_potentials": {"cell_angstrom": [10.5, 10.5, 30.0], "elements": "Si Si O O O O Si Si O Si Si Si O O Si O O O O O Si Si Si O Si Si O O Si Si O Si O O O O O Si Si O O O O O O O O O O O Si O Si O O O Si O O O Si O O O O O O O O Si Si O O O O O O O O Hf Hf O Hf Hf O O Hf O O Hf Hf O O O Hf O O O O O O O Hf O O Hf Hf Hf Hf O O Hf Hf O O O Hf Hf O O O O O O Hf O O Hf Hf O O O O Hf O O Hf O O O Hf O Hf O O O O Eu La Eu O O Eu O O La O Eu O O O Eu Eu O", "tags": "01010001011101111101010101100000111011110001101110110101101000011001101012222211222222211221121212121111111222211221222111212212121221111122111111111111111111111111", "positions_angstrom": [[0.085, 1.847, 6.56], [0.965, 8.002, 9.579], [5.733, 1.923, 9.223], [1.652, 4.841, 11.028], [9.48, 2.924, 5.929], [9.494, 8.159, 6.5], [8.336, 3.964, 6.556], [1.462, 9.168, 12.514], [6.788, 7.422, 6.271], [2.901, 3.89, 11.47], [6.845, 0.823, 9.616], [1.31, 1.7, 13.193], [6.843, 3.628, 5.982], [2.562, 8.34, 13.371], [7.012, 9.547, 11.933], [4.553, 3.573, 14.796], [5.984, 8.982, 12.97], [0.082, 8.708, 13.27], [8.656, 5.58, 6.452], [5.205, 0.585, 18.721], [0.212, 9.227, 6.852], [0.583, 5.03, 9.758], [4.4, 2.756, 8.828], [0.976, 4.668, 8.316], [8.275, 7.118, 6.932], [6.932, 8.34, 9.317], [1.313, 8.789, 10.962], [4.267, 8.167, 5.489], [3.259, 9.254, 6.239], [3.869, 7.798, 8.608], [1.657, 8.867, 6.128], [5.261, 3.991, 6.243], [1.78, 6.849, 15.471], [9.823, 3.794, 10.229], [2.188, 9.24, 16.004], [4.216, 2.88, 5.618], [6.524, 0.402, 11.146], [6.725, 7.882, 17.396], [5.182, 4.197, 13.422], [3.666, 3.28, 10.167], [1.594, 2.156, 6.011], [10.28, 0.24, 6.364], [2.362, 7.375, 9.036], [5.301, 8.018, 9.498], [1.731, 0.228, 12.671], [8.092, 7.309, 8.553], [8.313, 1.641, 9.764], [3.946, 4.704, 12.432], [8.384, 10.098, 12.64], [3.715, 9.208, 7.81], [10.238, 4.792, 17.257], [7.492, 8.427, 10.833], [5.203, 6.975, 6.168], [9.143, 4.43, 13.738], [8.313, 3.641, 8.137], [6.981, 6.544, 16.558], [9.187, 9.372, 13.847], [0.012, 2.103, 8.162], [7.011, 9.934, 8.756], [4.516, 6.73, 7.608], [3.172, 1.799, 6.288], [5.078, 5.465, 5.543], [3.427, 1.845, 7.899], [6.135, 5.378, 14.071], [0.1, 6.656, 9.953], [3.462, 0.288, 5.732], [4.916, 3.97, 7.855], [8.508, 7.974, 14.34], [10.238, 2.004, 12.948], [9.313, 2.744, 9.03], [2.795, 8.078, 14.977], [0.502, 9.185, 8.47], [9.803, 1.691, 17.066], [4.325, 4.197, 22.698], [1.848, 2.442, 24.456], [4.658, 5.947, 24.51], [9.907, 2.44, 24.51], [1.849, 5.944, 24.456], [5.486, 2.208, 20.691], [1.046, 7.846, 17.302], [3.215, 9.444, 22.983], [7.097, 9.445, 24.454], [5.802, 7.693, 24.084], [0.551, 4.189, 24.085], [4.325, 0.695, 22.699], [1.797, 7.694, 22.497], [0.55, 7.69, 24.084], [6.66, 9.103, 16.347], [8.092, 5.926, 20.884], [0.553, 0.69, 24.086], [8.466, 9.443, 22.983], [7.079, 3.497, 18.605], [4.656, 5.143, 17.083], [9.577, 0.691, 22.698], [3.944, 2.177, 19.07], [7.048, 7.69, 22.497], [0.457, 5.893, 20.825], [1.848, 9.442, 24.456], [2.975, 9.394, 20.857], [7.099, 5.945, 24.457], [0.393, 9.396, 20.776], [2.621, 0.314, 18.776], [6.422, 4.053, 20.402], [2.471, 2.444, 20.538], [8.139, 2.452, 20.73], [1.435, 7.592, 20.483], [1.61, 4.534, 20.192], [3.214, 5.946, 22.983], [5.8, 0.693, 24.085], [4.657, 9.443, 24.51], [7.095, 2.442, 24.455], [4.166, 9.378, 19.177], [9.51, 9.547, 19.256], [9.908, 5.941, 24.508], [1.797, 4.193, 22.5], [5.698, 6.049, 20.11], [8.464, 2.44, 22.984], [8.465, 5.941, 22.982], [4.655, 2.446, 24.511], [0.017, 7.726, 19.057], [10.38, 1.075, 19.536], [8.799, 4.142, 16.893], [9.575, 4.189, 22.699], [7.964, 0.594, 18.694], [3.215, 2.445, 22.983], [7.047, 0.692, 22.498], [2.995, 6.039, 20.749], [5.8, 4.194, 24.086], [8.947, 2.57, 18.733], [7.045, 4.194, 22.5], [10.166, 6.379, 16.9], [1.798, 0.695, 22.498], [9.576, 7.692, 22.696], [7.032, 7.518, 20.437], [8.192, 9.454, 20.856], [5.275, 7.831, 18.252], [6.713, 0.616, 20.361], [2.963, 2.458, 17.365], [4.326, 7.695, 22.696], [9.907, 9.44, 24.51], [1.522, 0.531, 20.478], [10.468, 4.063, 18.763], [4.102, 5.994, 18.762], [5.667, 9.3, 20.507], [6.136, 3.241, 12.546], [2.674, 7.861, 18.67], [4.442, 4.066, 19.474], [6.231, 7.529, 14.514], [10.144, 6.255, 14.333], [2.936, 4.21, 16.109], [0.678, 4.23, 16.029], [7.825, 8.178, 18.598], [6.57, 4.326, 16.214], [9.398, 10.486, 14.974], [7.472, 2.304, 15.449], [8.24, 2.91, 12.116], [2.292, 2.715, 12.412], [1.376, 0.762, 16.768], [10.489, 9.555, 17.406], [1.45, 1.824, 14.826], [4.272, 7.677, 15.293], [7.831, 0.453, 16.41], [9.682, 2.715, 15.099], [2.204, 5.25, 18.355]]}, "structure_after_r2SCAN": {"cell_angstrom": [10.5, 10.5, 30.0], "elements": "Si Si O O O O Si Si O Si Si Si O O Si O O O O O Si Si Si O Si Si O O Si Si O Si O O O O O Si Si O O O O O O O O O O O Si O Si O O O Si O O O Si O O O O O O O O Si Si O O O O O O O O Hf Hf O Hf Hf O O Hf O O Hf Hf O O O Hf O O O O O O O Hf O O Hf Hf Hf Hf O O Hf Hf O O O Hf Hf O O O O O O Hf O O Hf Hf O O O O Hf O O Hf O O O Hf O Hf O O O O Eu La Eu O O Eu O O La O Eu O O O Eu Eu O", "tags": "01010001011101111101010101100000111011110001101110110101101000011001101012222211222222211221121212121111111222211221222111212212121221111122111111111111111111111111", "positions_angstrom": [[0.085, 1.847, 6.56], [0.963, 7.998, 9.571], [5.733, 1.923, 9.223], [1.637, 4.803, 10.969], [9.48, 2.924, 5.929], [9.494, 8.159, 6.5], [8.336, 3.964, 6.556], [1.409, 9.088, 12.527], [6.788, 7.422, 6.271], [2.861, 3.85, 11.438], [6.843, 0.822, 9.604], [1.311, 1.67, 13.207], [6.843, 3.628, 5.982], [2.482, 8.266, 13.425], [6.986, 9.574, 11.95], [4.568, 3.411, 14.702], [5.925, 9.062, 12.989], [-0.009, 8.584, 13.204], [8.656, 5.58, 6.452], [5.07, 0.279, 18.848], [0.212, 9.227, 6.852], [0.555, 5.031, 9.721], [4.4, 2.756, 8.828], [0.887, 4.687, 8.263], [8.275, 7.118, 6.932], [6.933, 8.326, 9.334], [1.332, 8.776, 10.96], [4.267, 8.167, 5.489], [3.259, 9.254, 6.239], [3.869, 7.798, 8.608], [1.657, 8.867, 6.128], [5.261, 3.991, 6.243], [1.514, 6.742, 15.458], [9.806, 3.794, 10.23], [2.055, 9.051, 16.094], [4.216, 2.88, 5.618], [6.534, 0.423, 11.144], [6.571, 7.646, 17.462], [5.143, 4.145, 13.355], [3.668, 3.266, 10.161], [1.594, 2.156, 6.011], [10.28, 0.24, 6.364], [2.362, 7.375, 9.036], [5.298, 8.007, 9.508], [1.646, 0.148, 12.767], [8.092, 7.309, 8.553], [8.314, 1.629, 9.745], [3.877, 4.666, 12.426], [8.357, 10.134, 12.676], [3.715, 9.208, 7.81], [10.107, 4.569, 17.377], [7.462, 8.428, 10.871], [5.203, 6.975, 6.168], [8.956, 4.353, 13.832], [8.313, 3.641, 8.137], [6.898, 6.375, 16.543], [9.216, 9.401, 13.836], [0.012, 2.103, 8.162], [7.007, 9.918, 8.772], [4.516, 6.73, 7.608], [3.172, 1.799, 6.288], [5.078, 5.465, 5.543], [3.427, 1.845, 7.899], [6.028, 5.352, 14.032], [0.09, 6.657, 9.95], [3.462, 0.288, 5.732], [4.916, 3.97, 7.855], [8.392, 8.15, 14.493], [10.25, 2.018, 12.948], [9.313, 2.744, 9.03], [2.615, 7.909, 15.018], [0.502, 9.185, 8.47], [9.698, 1.503, 17.172], [4.154, 3.888, 22.748], [1.678, 2.132, 24.506], [4.487, 5.637, 24.56], [9.737, 2.13, 24.56], [1.678, 5.635, 24.506], [5.382, 1.93, 20.743], [0.898, 7.662, 17.369], [3.044, 9.134, 23.033], [6.927, 9.136, 24.504], [5.632, 7.383, 24.134], [0.38, 3.88, 24.135], [4.154, 0.385, 22.749], [1.626, 7.385, 22.547], [0.379, 7.381, 24.134], [6.43, 8.924, 16.49], [7.887, 5.606, 20.94], [0.383, 0.38, 24.136], [8.295, 9.133, 23.033], [6.999, 3.247, 18.704], [4.52, 4.86, 17.124], [9.407, 0.382, 22.748], [3.842, 1.89, 19.171], [6.877, 7.381, 22.547], [0.298, 5.636, 20.88], [1.678, 9.132, 24.506], [2.835, 9.094, 20.916], [6.928, 5.636, 24.507], [0.267, 9.119, 20.845], [2.496, 0.023, 18.846], [6.296, 3.805, 20.46], [2.362, 2.145, 20.634], [8.021, 2.134, 20.823], [1.299, 7.306, 20.537], [1.437, 4.25, 20.287], [3.043, 5.637, 23.033], [5.629, 0.383, 24.135], [4.486, 9.133, 24.56], [6.924, 2.132, 24.505], [4.029, 9.075, 19.246], [9.372, 9.285, 19.35], [9.737, 5.631, 24.558], [1.627, 3.884, 22.55], [5.515, 5.778, 20.186], [8.294, 2.13, 23.034], [8.294, 5.632, 23.032], [4.484, 2.137, 24.561], [-0.101, 7.505, 19.116], [10.255, 0.8, 19.619], [8.672, 3.972, 16.938], [9.404, 3.879, 22.749], [7.845, 0.324, 18.769], [3.044, 2.136, 23.033], [6.876, 0.383, 22.548], [2.832, 5.73, 20.827], [5.629, 3.885, 24.136], [8.817, 2.291, 18.838], [6.874, 3.885, 22.55], [10.059, 6.168, 17.041], [1.627, 0.386, 22.548], [9.405, 7.382, 22.746], [6.85, 7.226, 20.492], [8.046, 9.158, 20.92], [5.132, 7.52, 18.324], [6.572, 0.323, 20.418], [2.944, 2.166, 17.428], [4.155, 7.385, 22.746], [9.737, 9.131, 24.56], [1.392, 0.243, 20.531], [10.3, 3.806, 18.875], [3.952, 5.669, 18.805], [5.526, 8.985, 20.573], [6.14, 3.266, 12.447], [2.529, 7.57, 18.722], [4.356, 3.771, 19.525], [6.038, 7.523, 14.516], [9.788, 6.214, 14.541], [2.836, 3.848, 16.039], [0.571, 4.02, 16.172], [7.668, 7.907, 18.678], [6.462, 4.125, 16.163], [9.613, 10.511, 14.936], [7.394, 2.028, 15.51], [8.246, 2.9, 12.059], [2.277, 2.641, 12.355], [1.265, 0.575, 16.788], [10.253, 9.317, 17.441], [1.524, 1.845, 14.838], [4.068, 7.444, 15.377], [7.868, 0.136, 16.42], [9.584, 2.564, 15.135], [2.074, 4.92, 18.479]]}, "run_times": ["melt and quench of 2 cells with the learned potential PET-MAD, 64 runs (164 atoms): 1,841 to 7,386 s each on 4 vCPUs (AMD EPYC, Intel Xeon).", "r²SCAN relaxation in VASP, 128 runs (164 atoms): 1,684 to 7,032 s each on 16 vCPUs (AMD EPYC, Intel Xeon).", "HSE06 single point in VASP, 4 runs (164 atoms): 1,469 to 5,395 s each on 16 vCPUs (AMD EPYC, Intel Xeon)."]}